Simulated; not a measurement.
{"formula": "Cu3PSe2S2", "space_group": "Pmn2_1", "property": "point defect", "of": {"defect": "Se on S's site"}, "method": {"name": "DD-RSH-CAM supercell at one k-point, with the atoms held where r²SCAN left them after a search in PBEsol, and corrected for its size", "program": "VASP 6.6.1, with our DFT code for the band gap and the permittivities, and pydefect 0.10.1 for the correction"}, "notes": ["Charges from +2 to −2 were calculated, in a supercell of 64 atoms whose images lie 11.6 Å apart. There, at one mean-value k-point, away from Γ, VASP relaxed 16 defect structures with PBEsol, and then, with r²SCAN, the best at each charge that the defect held. A relaxation stops, often at its first step in the second functional, once it is predicted to gain under 4 meV more in the first or 8 meV in the second, and that gain is counted. One that runs out of steps may have up to 50 meV left. The size correction (after Kumagai and Oba) uses a static permittivity of 11.4 to 11.8 by axis.", "An electron that might trap itself beside it wasn't sought. Only the nearest neighbours are listed, so longer bonds may be left out.", "The remaining notes are on the crystal's structure and ground state.", "r²SCAN puts Cu's and Ag's filled d levels too high, so such a compound's gap is typically 0.6 to 1.1 eV too narrow, and can close."], "caution": "Some of these results are doubtful; see the notes after them.", "values": {"host_band_gap_eV": 1.77, "stable_charges": [0], "transition_levels": []}, "structure": {"cell": {"a": 7.371, "b": 6.509, "c": 6.238}, "sites": [["Cu", "2a", 0, 0.1721, 0], ["Cu", "4b", 0.2476, 0.3406, 0.4621], ["P", "2a", 0, 0.8188, 0.492], ["Se", "2a", 0, 0.1435, 0.6127], ["Se", "2a", 0, 0.8241, 0.1311], ["S", "4b", 0.2348, 0.6623, 0.6016]], "relaxed_in": "r²SCAN", "starting_structure": "a calculated one from the Materials Project"}, "ground_state": {"method": "r²SCAN", "program": "our DFT code", "energy_above_hull_meV_per_atom": 19, "magnetic_order": "none"}, "notes_on_the_results": {"notes": ["VASP then ran DD-RSH-CAM on two of the defect's structures and on the perfect cell, with the atoms held. Those are the states that were stable in r²SCAN or might become so, and the hybrid hasn't tested any other charge. The valence-band top is the perfect cell's highest level, moved by r²SCAN's step from its k-point to the true top, and the gap of 1.8 eV is DD-RSH-CAM's by our DFT code. DD-RSH-CAM's share of exact exchange falls from 100% at short range to 10% at long range, which is the inverse of the crystal's electronic permittivity, and is half way between at 0.4 Å. In our tests DD-RSH-CAM gives Cu₂O its measured gap, but makes those of CuCl, CuBr and CuI 0.5 to 0.8 eV too wide.", "The defect is neutral at every Fermi level, with no level found in the gap. No positive state was found to be stable in the gap. No negative state was found to be stable in the gap (though the crossing (0/−2) lies only 0.33 eV inside the conduction band).", "Counting from the valence-band top, the study from r²SCAN's energies, in HSE06's gap of 1.6 eV, has no level in the gap.", "At a charge of 0, it has 1 P at 2.26 Å and 3 Cu at 2.38 to 2.44 Å, where S had 1 P at 2.12 Å and 3 Cu at 2.25 to 2.32 Å.", "At a charge of 0, DD-RSH-CAM leaves a force of 0.9 eV/Å, net of any in the perfect cell, on an atom, so that state might gain up to some tenths of an eV by relaxing."], "on_the_method": {"known_error": "This sort of defect wasn't checked systematically, but donors' levels deeper than 0.1 eV were 0.4 eV from measured ones on average, and anion vacancies' 0.2 eV."}}, "run_times": {"this_property": ["Our DFT code, r²SCAN DFPT permittivity and Born charges with their ground state (16 atoms, 96 k-points, 504-point k-mesh for the density and further k-points of its own for the field's response): 3.9 min on 16 vCPUs (AMD EPYC).", "Our DFT code, RPA@r²SCAN dielectric matrix at one q-point with its ground state (16 atoms, 2 k-points, 1,248 empty bands, 150 eV screening cutoff): 22 s on 16 vCPUs (AMD EPYC).", "Our DFT code, DD-RSH-CAM single point (16 atoms, 54 k-points): 2.1 min on 16 vCPUs (Intel Xeon).", "Our DFT code, DD-RSH-CAM's screened stand-in single point with band energies (16 atoms, 54 k-points, bands at 3 k-points): 4.5 min on 16 vCPUs (Intel Xeon).", "Our DFT code, r²SCAN single point (16 atoms, 36 k-points): 16 s on 4 vCPUs (Intel Xeon Platinum 8488C).", "Our DFT code, HSE06 single point with band energies (16 atoms, 54 k-points, bands at 3 k-points): 4.8 min on 16 vCPUs (Intel Xeon).", "Our DFT code, r²SCAN single point with band energies (16 atoms, 64 k-points, bands at 4 k-points): 5 s on 16 vCPUs (AMD EPYC).", "Our DFT code, r²SCAN DFPT Γ-point phonons, permittivity and Born charges with their ground state (16 atoms, 96 k-points, 504-point k-mesh for the density and further k-points of its own for the field's response): 4.5 min on 16 vCPUs (AMD EPYC).", "pydefect, finite-size charge corrections, 15 runs: 2 to 4 s each on 4 vCPUs, summing to 34 s.", "Its runs, timed or not, include those on the perfect crystal, and the semilocal search for the defect's structures."]}}